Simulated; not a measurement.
{"formula": "ZrRhZn2", "space_group": "Pmmn", "property": "electric field gradients and quadrupole couplings", "method": {"name": "r²SCAN", "program": "dft", "known_error": "In our tests on 74 crystals, 83 quadrupole couplings of various elements lay typically 10% from the measured ones, and within 25% four times in five, though small ones can be far off."}, "notes": ["The gradients are for atoms at rest. Vzz is the tensor's principal value of largest size. A coupling is the size of eQVzz/h, for the isotope's tabulated quadrupole moment Q (Stone, IAEA, INDC(NDS)-0833, 2021)."], "caution": "Some of these results are doubtful; see the notes after them.", "structure": {"origin_choice": 2, "cell": {"a": 4.523, "b": 5.76, "c": 4.799}, "sites": [["Zr", "2a", 0.25, 0.25, 0.132], ["Rh", "2b", 0.25, 0.75, 0.1815], ["Zn", "4e", 0.25, 0.5114, 0.649]], "relaxed_in": "r²SCAN", "starting_structure": "a calculated one from the Alexandria database"}, "values": {"sites": {"Zr": {"Vzz_1e21_V_per_m2": 7.95, "asymmetry": 0.42, "isotope": "91Zr", "quadrupole_coupling_size_MHz": 33.8, "highest_NQR_line_MHz": 9.82}, "Rh": {"Vzz_1e21_V_per_m2": 3.3, "asymmetry": 0.31}, "Zn": {"Vzz_1e21_V_per_m2": -2.37, "asymmetry": 0.59, "Vzz_axis": "along its bonds to Rh and Zr", "isotope": "67Zn", "quadrupole_coupling_size_MHz": 7.0, "highest_NQR_line_MHz": 1.98}}}, "ground_state": {"method": "r²SCAN", "program": "dft", "energy_above_hull_meV_per_atom": 36, "magnetic_order": "none"}, "notes_on_the_results": {"notes": ["At Zr and Rh, a coarser mesh of k-points may change the gradient by up to a quarter, or by 0.04 × 10²¹ V/m² where it is small."]}, "run_times": {"this_property": ["r²SCAN single point with electric field gradients, 2 runs (8 atoms): 13 s (1,440 k-points) and 25 s (3,120 k-points) on 16 vCPUs (AMD EPYC)."]}}